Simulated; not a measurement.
{"formula": "CsKSnO3", "space_group": "C2/c", "property": "relaxed structure and formation energy", "method": {"name": "r²SCAN", "program": "dft", "known_error": "On oxides and halides in our tests, it missed measured formation enthalpies by 0.07 eV per atom and volumes by 1% on average. Its competing phases and elements may have used any of our builds. Put on one zero, their energies agreed within 0.13 meV per atom in nine of ten, but about one magnetic run in fifty ended in another state."}, "notes": ["A learned potential took the relaxation's first steps, and DFT finished it. No distortion of lower symmetry was looked for, except any that an order of spins or orbitals brings, so the crystal may be unstable against one.", "The values with spin–orbit coupling rest on a further run, with no atom moved. All the others leave it out.", "The hull is built from a list of measured and predicted phases of these elements, in the same method. Most of those were relaxed by a learned potential and then loosely by DFT, which in a few left the potential's cell as it was.", "A label such as O1 counts that element's sites, in the structure's order.", "The formation energy is relative to bcc Cs, bcc K, grey Sn and O₂ molecules.", "Our list of phases has no other structure of this formula, so none was compared.", "The gap in r²SCAN is typically 20 to 30% too narrow, by our tests."], "structure": {"cell": {"a": 6.435, "b": 12.554, "c": 5.864, "beta": 97.98}, "sites": [["Cs", "4e", 0, 0.2407, 0.25], ["K", "4e", 0, 0.9129, 0.25], ["Sn", "4e", 0, 0.5503, 0.25], ["O", "4e", 0, 0.7049, 0.25], ["O", "8f", 0.2004, 0.4733, 0.4953]], "relaxed_in": "r²SCAN", "before_relaxation": {"source": "a calculated one from the Alexandria database", "space_group": "C2/c", "cell": {"a": 6.545, "b": 12.785, "c": 5.94, "beta": 97.41}, "sites": [["Cs", "4e", 0, 0.2457, 0.25], ["K", "4e", 0, 0.9137, 0.25], ["Sn", "4e", 0, 0.5509, 0.25], ["O", "4e", 0, 0.7049, 0.25], ["O", "8f", 0.2005, 0.4746, 0.4938]]}}, "values": {"formation_energy_eV_per_atom": -1.781, "energy_above_hull_meV_per_atom": 0, "cohesive_energy_eV_per_atom": 4.0, "band_gap_eV": 2.81, "gap_is_direct": false, "least_direct_gap_eV": 2.83, "density_g_per_cm3": 4.8, "volume_Å3_per_atom": 19.55, "magnetic_order": "none", "formation_energy_with_spin_orbit_eV_per_atom": -1.778, "band_gap_with_spin_orbit_eV": 2.81, "least_direct_gap_with_spin_orbit_eV": 2.83, "dimensions_of_bonding": 3, "is_polar": false, "nearest_neighbours_Å": {"Sn–O": 1.94, "K–O": 2.61, "Cs–O": 3.01}, "neighbours": {"Cs": "8 O at 3.01 to 3.52 Å and 2 K at 3.51 Å [distorted CsO₈ cube; 4 more O at 4.16 to 4.22 Å]", "K": "5 O (1 at 2.61, 2 at 2.67 and 2 at 2.68 Å)", "Sn": "5 O (1 at 1.94, 2 at 2.04 and 2 at 2.13 Å) [SnO₅ trigonal bipyramid]", "O1": "1 Sn at 1.94 Å, 1 K at 2.61 Å and 4 Cs (2 at 3.01 and 2 at 3.25 Å)", "O2": "2 Sn at 2.04 and 2.13 Å (100° apart), 2 K at 2.67 and 2.68 Å and 2 Cs at 3.43 and 3.52 Å"}, "shortest_distances_of_other_pairs_Å": {"Sn–Sn": 3.19, "K–Sn": 3.65, "K–K": 3.66, "Cs–Sn": 3.89}, "lowest_mixture_of_other_formulas": [{"formula": "Cs2SnO3", "space_group": "Cmcm", "share_of_atoms": 0.5, "formation_energy_eV_per_atom": -1.752, "structure_is_from": "the Materials Project"}, {"formula": "K2SnO3", "space_group": "Pnma", "share_of_atoms": 0.5, "formation_energy_eV_per_atom": -1.781, "structure_is_from": "the Materials Project"}], "energy_above_that_mixture_meV_per_atom": -14}, "notes_on_the_results": {"notes": ["Through its 5 O, Sn shares edges with 2 Sn. That count leaves out Cs and K.", "The relaxed crystal is itself among the listed phases, one from Alexandria.", "No moments survive from a start with parallel spins.", "The band gap is indirect, from the zone-boundary point k = (0, 1, 0) to Γ. The least direct gap lies at Γ. Here k is in the reciprocal axes of the conventional cell."]}, "run_times": {"relaxation_and_ground_state": ["The learned potential PET-MAD, first guess at the structure, which DFT may not use (12 atoms): 18 s on 4 vCPUs (AMD EPYC).", "r²SCAN single point, 3 runs (12 atoms): from 10 s (36 k-points) to 20 s (192 k-points) on 4 vCPUs (Intel Xeon), summing to 47 s.", "r²SCAN relaxation (12 atoms, 45 k-points, 6 steps): 19 s on 4 vCPUs (Intel Xeon).", "r²SCAN single point with band energies (12 atoms, 45 k-points, bands at 97 k-points): 10 s on 16 vCPUs (Intel Xeon).", "r²SCAN single point with band energies, 2 runs (12 atoms, 45 k-points): 11 s (bands at 8 k-points) and 12 s (bands at 18 k-points) on 4 vCPUs (Intel Xeon).", "r²SCAN+SOC single point with band energies (12 atoms, 36 k-points, bands at 12 k-points): 12 s on 16 vCPUs (Intel Xeon).", "Together these used 13 vCPU-minutes."]}}